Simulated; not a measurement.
{"formula": "Na2CdGe2S6", "space_group": "Cc", "property": "the gap and the moments in a hybrid functional", "method": {"name": "a hybrid functional, starting from the crystal as relaxed in r²SCAN", "program": "dft", "settings": {"hybrid": "r2SCAN0"}, "run_in": "r²SCAN0", "as_run": ["The DFT code calculated the crystal as relaxed in r²SCAN, with no atom moved, in r²SCAN0, which has 25% exact exchange at every range, with the rest of exchange and correlation from r²SCAN."], "in_general": "Bands and any moments are made self-consistent in the hybrid from the ground state's magnetic order, with atoms held and without spin–orbit coupling. The less a crystal screens, the more exact exchange it needs. In our tests against 125 nonmagnetic solids' measured gaps, HSE06 was mostly nearer where PBE0 gave under 5 eV, which averaged 0.5 too wide. PBE0 was nearer above. Beyond 6.5 eV both fell short. The DFT code gives the levels and the moments, and our own scripts find the band edges among them."}, "notes": ["The DFT code calculated the crystal as relaxed in r²SCAN, with no atom moved, in r²SCAN0, which has 25% exact exchange at every range, with the rest of exchange and correlation from r²SCAN."], "structure": {"cell": {"a": 7.338, "b": 12.692, "c": 11.657, "beta": 98.74}, "sites": [["Na", "4a", 0, 0.0091, 0], ["Na", "4a", 0.109, 0.3001, 0.6366], ["Cd", "4a", 0.1693, 0.2503, 0.2895], ["Ge", "4a", 0.0419, 0.6385, 0.512], ["Ge", "4a", 0.3565, 0.0234, 0.7637], ["S", "4a", 0.0962, 0.0553, 0.2746], ["S", "4a", 0.1125, 0.4327, 0.8468], ["S", "4a", 0.304, 0.3417, 0.1265], ["S", "4a", 0.3497, 0.1864, 0.8159], ["S", "4a", 0.3707, 0.2804, 0.485], ["S", "4a", 0.3908, -0.0012, 0.575]], "relaxed_in": "r²SCAN", "starting_structure": "a measured one from the Crystallography Open Database"}, "values": {"band_gap_by_r²SCAN0_in_eV": 4.39}, "notes_on_the_results": {"notes": ["Band gap (r²SCAN0): 4.39 eV, direct, at Γ. r²SCAN's own gap is 2.80 eV, and direct."]}, "run_times": {"this_calculation": ["r²SCAN0 single point with band energies (22 atoms, 18 k-points, bands at 5 k-points): 74 s on 16 vCPUs (AMD EPYC)."]}}